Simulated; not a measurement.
{"formula": "Ti4Au2CN", "space_group": "P-3m1", "property": "Bader charges", "method": {"name": "r²SCAN, with Bader's analysis of the density", "program": "our DFT code", "known_error": "In our tests on over 100 crystals, our DFT code's and VASP's mean charges of an element differed by 0.01 e in the median, and by about 0.3 e at most, in perchlorates, where our DFT code's match a calculation with all the electrons."}, "notes": ["A Bader charge is not an oxidation state: in a salt it's usually smaller, and in an alloy it also counts how the atoms share the space.", "Our own script averages the atoms' charges, and gives any maximum of the density on a bond between two like atoms of a non-metal or metalloid to those atoms.", "Electrons between the atoms, as in an electride, count as an atom's unless the density has a maximum there.", "The values leave out spin–orbit coupling."], "values": {"mean_charges_e": {"Ti": 1.57, "Au": -1.17, "C": -2.04, "N": -1.92}, "mean_basin_volumes_Å3": {"Ti": 9.4, "Au": 23.4, "C": 12.8, "N": 11.5}}, "structure": {"cell": {"a": 3.041, "c": 13.565}, "sites": [["Ti", "2d", "1/3", "2/3", 0.0863], ["Ti", "2d", "1/3", "2/3", 0.4169], ["Au", "2d", "1/3", "2/3", 0.7478], ["C", "1a", 0, 0, 0], ["N", "1b", 0, 0, 0.5]], "relaxed_in": "r²SCAN", "starting_structure": "a calculated one from the Open Quantum Materials Database"}, "ground_state": {"method": "r²SCAN", "program": "our DFT code", "energy_above_hull_meV_per_atom": 55, "magnetic_order": "none"}, "run_times": {"this_property": ["Our DFT code, r²SCAN single point with Bader charges (8 atoms, 972 k-points): 21 s on 4 vCPUs (AMD EPYC)."]}}